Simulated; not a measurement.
{"formula": "Ba3Al2P4", "space_group": "C2/c", "property": "refractive index and optical absorption", "method": {"name": "r²SCAN+rVV10 by independent particles, moved to HSE06's gap, without excitons, local fields, phonons or spin–orbit coupling", "program": "dft", "known_error": "In our tests on 54 crystals with direct gaps over 1.2 eV, it missed the refractive index measured below the gap by 3% on average, while Abbe numbers were about a quarter too high, and absorption near the edge was often only half the measured."}, "notes": ["The onsets share the error of HSE06's gap. In our tests on 150 semiconductors to which it gave 1 to 4 eV, HSE06 missed the measured gap by 0.3 eV on average, and was up to about 1 eV too narrow in ionic ones.", "The remaining notes are on the crystal's structure and ground state.", "The gap in r²SCAN+rVV10 is typically 20 to 30% too narrow, by our tests."], "caution": "Some of these results are doubtful; see the notes after them.", "values": {"refractive_index_at_long_wavelengths": 2.8, "electronic_permittivity": 7.86, "refractive_index_at_589_nm": 3.37, "refractive_index_at_589_nm_by_polarisation": {"at 22° from c": 3.23, "along b": 3.4, "at 17° from a": 3.49}, "birefringence_at_long_wavelengths": 0.091, "birefringence_at_589_nm": 0.254, "abbe_number": null, "onset_of_direct_absorption_at_1_per_μm_eV": 2.1, "onset_above_band_gap_eV": 0.33, "onset_of_direct_absorption_at_10_per_μm_eV": 2.45, "direct_absorption_at_589_nm_per_μm": 1.1, "efficiency_of_an_ideal_solar_cell_0.5_μm_thick_by_direct_absorption_percent": 19.0}, "structure": {"cell": {"a": 13.599, "b": 10.476, "c": 6.998, "beta": 94.86}, "sites": [["Ba", "4e", 0, 0.1005, 0.25], ["Ba", "8f", 0.1282, 0.3703, 0.571], ["Al", "8f", 0.2061, 0.1228, 0.9338], ["P", "8f", 0.1222, 0.3141, 0.0275], ["P", "8f", 0.1689, 0.07, 0.6012]], "relaxed_in": "r²SCAN+rVV10", "starting_structure": "a calculated one from the Open Quantum Materials Database"}, "ground_state": {"method": "r²SCAN+rVV10", "program": "dft", "energy_above_hull_meV_per_atom": 12, "magnetic_order": "none"}, "notes_on_the_results": {"notes": ["Every transition is moved up by 0.39 eV, which makes the least direct gap 1.76 eV, as in HSE06. That is also its band gap.", "The transition across r²SCAN+rVV10's least direct gap, at Γ, is forbidden or nearly so: its Kane energy 2|p|²/m is under 0.01 eV. The first transition at that point whose mean Kane energy is 1 eV or more lies 0.48 eV higher.", "Direct absorption that is under 1 per μm, but can still matter in a thick piece, begins at the least direct gap of 1.76 eV.", "Some polarisation reaches 1 per μm at 2.01 eV, and at 2.19 eV all of them do, a spread of 0.18 eV. The first polarisation lies at 6° from a and the last at 18° from c, 83° apart.", "Up to 9 eV, the mean ε₂, smoothed, has a peak of 12 at 5.0 eV.", "Light of 589 nm lies above the direct gap, so the index there is the real part of a complex one, which we haven't tested and which can change fast with the wavelength. The mean index rises by 0.3010 from 656 to 486 nm, for an Abbe number of 7.9, which doesn't count, since the crystal absorbs at or near those wavelengths.", "Sunlight (AM1.5G) offers 20.7 mA/cm² above the band gap of 1.76 eV, of which a film 500 nm thick on a mirror, with no reflection at its front, absorbs 14.2. With only the radiative loss of a perfect absorber with that gap, a film's efficiency would be 19.0%.", "The remaining notes are on the crystal's structure and ground state.", "The crystal lies 12 meV per atom above another structure of this formula, one from the Materials Project in space group Pnma."]}, "run_times": {"this_property": ["HSE06 single point with band energies (18 atoms, 36 k-points, bands at 4 k-points): 28 s on 32 vCPUs (AMD EPYC).", "r²SCAN+rVV10 single point with independent-particle optics, 2 runs (18 atoms, 32 k-points): 45 s (1 k-point for the optics, 58 empty bands) and 15 min (119 empty bands) on 4 vCPUs (AMD EPYC).", "Together these used 79 vCPU-minutes."]}}